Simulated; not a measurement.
{"formula": "Sr6RuIr2O12", "space_group": "C2/m", "property": "relaxed structure and formation energy", "method": {"name": "r²SCAN", "program": "Our DFT code, and our DFT code for spin–orbit coupling, in r²SCAN's locally collinear form", "known_error": "On oxides and halides in our tests, it missed measured formation enthalpies by 0.07 eV per atom and volumes by 1% on average. Its competing phases and elements may have used any of our builds. Put on one zero, their energies agreed within 0.13 meV per atom in nine of ten, but about one magnetic run in fifty ended in another state."}, "notes": ["A learned potential took the relaxation's first steps, and DFT finished it. No distortion of lower symmetry was looked for, except any that an order of spins or orbitals brings, so the crystal may be unstable against one.", "The values with spin–orbit coupling rest on a further run, with no atom moved and the spins started along c. All the others leave it out. In our tests on six compounds, our DFT code and VASP differed by 0.01 eV per atom on average in the coupling's effect on the formation energy.", "The hull is built from a list of measured and predicted phases of these elements, in the same method. Most of those were relaxed by a learned potential and then loosely by DFT, which in a few left the potential's cell as it was.", "In our tests the cohesive energies of 22 transition metals missed by 0.4 eV per atom on average, and a compound carries its elements' errors in proportion.", "The states at the Fermi level are averaged over about 0.1 eV.", "A label such as Sr1 counts that element's sites, in the structure's order.", "The formation energy is relative to fcc Sr (ferromagnetic in r²SCAN, unlike the real metal; the moments lower that metal by about 8 meV per Sr atom), hcp Ru, fcc Ir and O₂ molecules.", "Our list of phases has no other structure of this formula, so none was compared.", "The relaxed crystal is itself among the listed phases, one from the Materials Project.", "Without a U, r²SCAN can turn an insulating oxide or halide with moments into a metal.", "The magnetic orders were compared without spin–orbit coupling, which is strong on Ru and Ir, and can change which is lowest.", "r²SCAN can give a metal moments that are too large, or that the real one lacks, and can choose the wrong order."], "caution": "Some of these results are doubtful; see the notes after them.", "values": {"formation_energy_eV_per_atom": -2.24, "energy_above_hull_meV_per_atom": 16, "cohesive_energy_eV_per_atom": 5.35, "band_gap_eV": 0.0, "states_at_fermi_level_per_eV_per_atom": 0.24, "unenhanced_sommerfeld_coefficient_mJ_per_K2_per_mol_of_atoms": 0.57, "density_g_per_cm3": 6.9, "volume_Å3_per_atom": 13.8, "magnetic_order": "ferromagnetic", "kind_of_order_is_decided_in_this_method": false, "net_moment_μB_per_formula_unit": 3.98, "formation_energy_with_spin_orbit_eV_per_atom": -2.255, "band_gap_with_spin_orbit_eV": 0.0, "states_at_fermi_level_with_spin_orbit_per_eV_per_atom": 0.21, "dimensions_of_bonding": 3, "is_polar": false, "nearest_neighbours_Å": {"Ru–O": 1.93, "Ir–O": 1.95, "Sr–O": 2.42}, "neighbours": {"Sr1, Sr2 and Sr3": "9 O at 2.42 to 2.78 Å", "Ru": "6 O (4 at 1.93 and 2 at 2.05 Å) [RuO₆ octahedron]", "Ir": "6 O (2 at 1.95, 2 at 1.96 and 2 at 2.07 Å) [IrO₆ octahedron]", "O1": "2 Ir at 1.96 Å (180° apart) and 4 Sr at 2.68 Å", "O2": "1 Ru at 2.05 Å and 5 Sr (1 at 2.44, 2 at 2.77 and 2 at 2.78 Å)", "O3 and O4": "1 Ir at 2.07 Å and 5 Sr (1 at 2.42 and 4 at 2.76 to 2.77 Å)", "O5": "1 Ru at 1.93 Å, 1 Ir at 1.95 Å (Ru–O–Ir 180°) and 4 Sr (1 at 2.69 and 3 at 2.70 Å)"}, "shortest_distances_of_other_pairs_Å": {"Sr–Ir": 3.32, "Sr–Ru": 3.33, "Sr–Sr": 3.71, "Ru–Ir": 3.89, "Ir–Ir": 3.93}, "lowest_mixture_of_other_formulas": [{"formula": "Sr7Ir4O15", "space_group": "P2_1", "share_of_atoms": 0.413, "formation_energy_eV_per_atom": -2.135, "structure_is_by_analogy": true}, {"formula": "Sr4Ru2O9", "space_group": "P321", "share_of_atoms": 0.357, "formation_energy_eV_per_atom": -2.319, "structure_is_from": "the Materials Project"}, {"formula": "Sr4IrO6", "space_group": "R-3c", "share_of_atoms": 0.218, "formation_energy_eV_per_atom": -2.502, "structure_is_from": "the Materials Project"}, {"formula": "Ir", "share_of_atoms": 0.012}], "energy_above_that_mixture_meV_per_atom": 16}, "structure": {"cell": {"a": 16.554, "b": 5.518, "c": 6.918, "beta": 113.51}, "sites": [["Sr", "4i", 0.1188, 0, 0.7076], ["Sr", "4i", 0.2163, 0, 0.2921], ["Sr", "4i", 0.4511, 0, 0.7061], ["Ru", "2a", 0, 0, 0], ["Ir", "4i", 0.3343, 0, -0.0003], ["O", "4e", 0.25, 0.25, 0], ["O", "4i", 0.0536, 0, 0.3227], ["O", "4i", 0.2794, 0, 0.674], ["O", "4i", 0.3881, 0, 0.3254], ["O", "8j", 0.0825, 0.2485, 0.0002]], "relaxed_in": "r²SCAN", "before_relaxation": {"source": "a calculated one from the Materials Project", "space_group": "C2/m", "cell": {"a": 16.711, "b": 5.572, "c": 6.978, "beta": 113.52}, "sites": [["Sr", "4i", 0.1179, 0, 0.7065], ["Sr", "4i", 0.2158, 0, 0.2935], ["Sr", "4i", 0.4509, 0, 0.7054], ["Ru", "2a", 0, 0, 0], ["Ir", "4i", 0.3344, 0, 0], ["O", "4e", 0.25, 0.25, 0], ["O", "4i", 0.0542, 0, 0.3253], ["O", "4i", 0.2792, 0, 0.6742], ["O", "4i", 0.3878, 0, 0.3259], ["O", "8j", 0.0826, 0.2484, 0.0001]]}}, "notes_on_the_results": {"notes": ["Through its 9 O, Sr1 shares faces with 5 Sr, 1 Ru and 3 Ir, edges with 4 Sr, and corners with 8 Sr and 1 Ru. Through its 9 O, Sr2 shares faces with 5 Sr, 1 Ru and 3 Ir, edges with 4 Sr, and corners with 8 Sr and 1 Ir. Through its 9 O, Sr3 shares faces with 5 Sr, 2 Ru and 2 Ir, edges with 4 Sr, and corners with 8 Sr and 1 Ir. Through its 6 O, Ru shares faces with 8 Sr, and corners with 2 Sr and 4 Ir. Through its 6 O, Ir shares faces with 8 Sr, and corners with 2 Sr, 2 Ru and 2 Ir (Ir–O–Ir 180°).", "The magnetic order is undecided, since the lowest states are too close to rank with confidence.", "The run with the coupling was started afresh, and also from larger moments. The starts ended within 0.1 meV per atom of each other, and the first is given. The spins' common axis was held where it started, and another may be lower in energy.", "With spin–orbit coupling, Ir's spin density can point many ways within each atom, and r²SCAN has no unique form for that. The run with it takes the locally collinear form, which follows the spin's direction at each point. The gap and Ir's spin can depend strongly on that choice, and on the code. The projected form, which is our DFT code's default and takes only the spin along one axis, tends to give narrower gaps, and the multicollinear form wider ones. None is known to be the most accurate. We haven't tested this form's energies or densities of states against another code."]}, "run_times": {"relaxation_and_ground_state": ["The learned potential PET-MAD, first guess at the structure, which DFT may not use (21 atoms): 13 s on 4 vCPUs (AMD EPYC).", "Our DFT code, r²SCAN single point (21 atoms, 32 k-points, spin-polarised): 29 s on 4 vCPUs (AMD EPYC).", "Our DFT code, r²SCAN single point, 21 runs: from 7 s (21 atoms, 100 k-points, light settings) to 69 s (42 atoms, 180 k-points, spin-polarised) on 16 vCPUs (AMD EPYC), summing to 8.9 min.", "Our DFT code, r²SCAN relaxation, 3 runs (spin-polarised): from 28 s (21 atoms, 144 k-points, 2 steps) to 42 s (42 atoms, 100 k-points, 2 steps) on 16 vCPUs (AMD EPYC), summing to 1.7 min.", "Our DFT code, r²SCAN single point (84 atoms, 24 k-points, spin-polarised, light settings): 15 min on 16 vCPUs (AMD EPYC).", "Our DFT code, r²SCAN single point with band energies, 2 runs (21 atoms, 360 k-points, spin-polarised): 48 s (bands at 21 k-points) and 87 s (bands at 216 k-points) on 16 vCPUs (AMD EPYC).", "Our DFT code, r²SCAN single point (21 atoms, 72 k-points, with the density of states on a finer mesh, spin-polarised): 51 s on 16 vCPUs (Intel Xeon).", "Our DFT code, r²SCAN+SOC single point, 2 runs (21 atoms, 72 k-points, with the density of states on a finer mesh): 6.3 to 8.0 min each on 16 vCPUs (Intel Xeon).", "Together these used 11 vCPU-hours."]}}